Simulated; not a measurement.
{"material": "amorphous SiO₂/largely crystalline HfO₂ with an oxide layer of 75% Po and 25% Lu", "family": "dipole layers between amorphous silica and largely crystalline hafnia", "design": {"dopant": "Lu", "codopant": "Po", "share": 75}, "added_cations_1e14_per_cm2": {"Lu": 1.81, "Po": 5.44}, "method": "Learned potentials made this structure. NEP89 quenched the two films, and PET-MAD relaxed them, and then, with every mass set to 25 u, melted the middle of the stack at 5000 K, held it at 3200 K for 4.5 ps, cooled it to 1400 K in 9 ps and then to 100 K, and relaxed it. r²SCAN at 500 eV (PAW, Γ point, dipole correction) then relaxed it for up to 12 steps, towards 0.12 eV/Å. Atoms tagged 0 stayed where the potentials put them, and those tagged 2 moved as one body. The undoped stacks' and crystalline oxides' values were calculated beforehand in the DFT code, with the same PAW files. A threshold shift is the vacuum step of a blank, which is the same stack with a layer of HfO₂, less this stack's.", "check_against_measurements": "This method missed its check: for six elements, differences between mean shifts were 0.32 V off, where 0.25 was allowed and predicting no change gives 0.44. That supports a large change's direction, and not its size. The other quantities are unchecked. No measured shift was compared for Lu. No measured shift was compared for Po.", "limits": "There is no silicon channel, gate metal or fixed charge, and the layer was put at the interface by hand. The potentials have no explicit long-range electrostatics. PET-MAD's energies favour large dipoles more than r²SCAN's do, so it probably exaggerates differences between layers. The slab's free faces can set its gap. The melt's height is fixed by an assumed volume for each oxide, which the added thickness mostly repeats.", "note": "This is one small glass. Its step scatters from glass to glass by 0.6 to 1.2 V, depending on the layer, so only the mean of many is a prediction. A state's shares are as the DFT code divides it among the atoms, and another division would give other shares.", "zero_of_the_shifts": "The blank only adds HfO₂ to HfO₂, which should shift nothing, yet its vacuum step lies 0.26 ± 0.05 V from that of the stack with no layer, for an unknown cause. So the zero of these shifts is unsure by about that much, and those from the blank were mostly more negative than the measured ones.", "threshold_shift_of_all_cells_V": {"mean": -0.796, "standard_error": 0.071, "cells": 125, "mean_from_the_stack_with_no_layer": -0.527}, "r2SCAN": {"vacuum_step_hafnia_less_silica_eV": -1.199, "slab_gap_eV": 3.01, "highest_filled_state_shares": {"O": 0.96, "Si": 0.0, "Hf": 0.04, "Po": 0.0, "Lu": 0.0}, "lowest_empty_state_shares": {"O": 0.46, "Si": 0.01, "Hf": 0.09, "Po": 0.44, "Lu": 0.01}, "threshold_shift_V": -0.36, "largest_force_left_eV_per_angstrom": 0.112, "dopants": {"Lu": {"effective_coordination_number": 5.58, "oxygen_bond_angstrom": 2.207, "share_of_its_oxygens_on_Si": 0.18, "share_of_its_oxygens_on_Hf": 0.64}, "Po": {"effective_coordination_number": 3.95, "oxygen_bond_angstrom": 2.102, "share_of_its_oxygens_on_Si": 0.23, "share_of_its_oxygens_on_Hf": 0.73}}, "Si_O_Si_bridges": 42, "oxygens_on_one_Si": 12, "O_O_bonds": 0}, "structure_from_the_learned_potentials": {"cell_angstrom": [10.5, 10.5, 29.0], "elements": "O O Si O O O O Si Si O O Si O O O Si O O Si Si Si O O Si O O O Si O O Si Si O O O O O Si Si O O O Si Si O O Si O O Si O O O O O O O O O Si O Si Si O O O O Si Si O O Si O Hf O Hf O Hf Hf O O Hf Hf O O O O Hf O O O O O O O Hf O Hf O Hf O Hf O O Hf O O Hf O O O Hf O Hf O O O O O Hf O O O Hf O O O O Hf Hf O Hf Hf Hf O O O Hf O O O O O Hf O O Po Lu O O Po Po O O O O Lu Po O O O Po O O O Po O", "tags": "01110100010100111001001000001100110001001010111011101010000110101111011111221112112122221122211211111212211122222222111112111212122112122221122211111111111111111111111", "positions_angstrom": [[2.293, 9.936, 7.0], [7.92, 0.67, 9.837], [3.61, 7.213, 10.807], [2.654, 6.092, 10.088], [10.026, 10.475, 7.205], [9.178, 6.866, 11.769], [7.614, 9.796, 5.896], [3.198, 8.731, 6.406], [0.568, 2.601, 8.473], [4.281, 9.923, 12.79], [9.346, 1.275, 5.108], [4.064, 10.217, 11.209], [1.461, 1.271, 8.481], [9.196, 4.045, 5.24], [5.942, 4.433, 12.703], [6.494, 6.479, 9.571], [3.665, 6.85, 12.422], [6.15, 9.936, 8.052], [1.002, 10.329, 7.9], [7.249, 4.243, 11.716], [3.392, 6.002, 7.282], [3.493, 7.612, 7.558], [7.449, 7.767, 9.92], [0.441, 7.893, 5.605], [5.853, 1.203, 6.09], [0.282, 7.858, 7.247], [1.754, 5.787, 7.348], [6.083, 5.442, 6.547], [9.421, 9.231, 10.835], [5.468, 0.048, 10.462], [0.398, 6.431, 8.057], [9.341, 2.633, 6.029], [7.112, 5.287, 10.46], [3.434, 3.635, 10.774], [2.081, 8.043, 5.333], [0.166, 2.857, 6.931], [4.703, 9.292, 5.924], [2.855, 4.516, 9.57], [6.062, 10.117, 6.435], [10.09, 9.16, 5.024], [1.617, 2.642, 12.567], [6.029, 2.026, 8.551], [7.851, 9.33, 13.967], [9.2, 10.286, 5.8], [0.951, 9.417, 9.258], [1.468, 3.818, 9.087], [0.547, 9.21, 10.796], [9.614, 5.577, 7.462], [9.613, 1.928, 11.916], [3.081, 2.424, 11.846], [9.73, 2.504, 9.4], [6.267, 6.156, 7.99], [0.398, 4.79, 14.736], [4.55, 5.86, 6.081], [3.164, 1.036, 10.977], [10.116, 6.56, 5.094], [7.469, 5.895, 5.774], [5.995, 3.833, 6.551], [8.076, 2.392, 7.009], [6.395, 0.561, 9.251], [3.431, 8.818, 10.588], [9.087, 5.544, 5.885], [8.707, 1.935, 10.547], [3.85, 4.76, 8.252], [1.097, 10.301, 11.829], [1.064, 7.787, 11.438], [5.086, 6.858, 10.253], [0.161, 6.453, 11.192], [6.465, 2.39, 7.033], [7.403, 2.833, 10.952], [0.056, 6.413, 9.587], [8.316, 8.143, 11.236], [1.457, 6.905, 15.871], [9.643, 5.677, 18.534], [4.624, 0.484, 21.966], [8.116, 1.746, 23.545], [4.186, 2.35, 12.98], [1.2, 3.243, 19.708], [1.768, 4.724, 16.351], [6.362, 2.897, 23.974], [6.791, 10.346, 14.599], [4.627, 5.042, 19.14], [9.863, 4.332, 22.443], [5.822, 5.705, 17.488], [4.624, 5.734, 21.961], [9.87, 0.455, 23.92], [1.113, 0.489, 21.962], [4.618, 6.993, 23.542], [2.214, 1.805, 18.96], [8.339, 9.748, 17.897], [9.872, 8.147, 23.972], [8.12, 8.462, 22.159], [4.621, 8.461, 22.154], [6.265, 4.24, 20.215], [6.464, 9.511, 20.314], [4.617, 1.746, 23.545], [9.023, 10.277, 13.45], [4.776, 8.886, 19.485], [4.698, 1.313, 15.567], [8.018, 3.216, 19.737], [4.408, 0.196, 18.498], [1.114, 1.746, 23.544], [2.901, 9.219, 20.324], [1.113, 3.213, 22.153], [1.116, 6.997, 23.539], [2.864, 4.21, 20.224], [8.399, 3.874, 17.871], [1.622, 9.116, 16.202], [6.373, 0.456, 23.917], [4.616, 3.208, 22.15], [2.866, 5.704, 23.905], [9.869, 9.584, 22.446], [8.112, 5.739, 21.962], [2.865, 4.327, 22.44], [8.114, 3.212, 22.155], [1.108, 5.737, 21.959], [8.254, 8.252, 15.136], [9.779, 4.298, 20.209], [9.865, 9.44, 20.346], [4.835, 10.073, 14.654], [2.833, 3.245, 15.754], [2.867, 8.144, 23.971], [4.592, 3.09, 18.173], [7.753, 8.024, 17.267], [3.204, 5.354, 17.558], [6.367, 5.704, 23.918], [1.367, 0.553, 15.866], [6.367, 8.146, 23.976], [10.34, 3.616, 12.993], [6.372, 9.579, 22.448], [8.124, 0.488, 21.964], [1.059, 8.499, 19.823], [8.254, 0.027, 19.72], [6.365, 4.331, 22.445], [8.208, 6.948, 18.841], [9.864, 2.898, 23.972], [2.867, 0.455, 23.913], [8.118, 6.994, 23.546], [2.866, 2.896, 23.97], [4.287, 7.0, 19.321], [3.518, 9.482, 16.116], [1.119, 8.464, 22.148], [9.863, 5.705, 23.915], [2.87, 9.58, 22.446], [8.562, 4.435, 12.635], [5.381, 8.01, 14.851], [10.191, 6.826, 14.729], [4.83, 3.262, 14.661], [4.555, 5.52, 14.825], [6.914, 3.334, 15.276], [4.616, 1.8, 19.725], [4.478, 6.933, 16.626], [7.394, 8.554, 12.555], [9.361, 1.712, 19.614], [9.68, 2.481, 14.757], [0.703, 4.123, 17.928], [3.056, 1.39, 16.904], [8.281, 2.358, 16.204], [1.123, 9.236, 18.054], [0.613, 8.943, 14.424], [0.633, 6.696, 19.229], [5.484, 6.513, 13.285], [6.772, 1.597, 19.498], [9.369, 6.531, 16.614], [5.812, 8.44, 17.639], [0.402, 0.448, 13.632], [0.634, 5.142, 11.93]]}, "structure_after_r2SCAN": {"cell_angstrom": [10.5, 10.5, 29.0], "elements": "O O Si O O O O Si Si O O Si O O O Si O O Si Si Si O O Si O O O Si O O Si Si O O O O O Si Si O O O Si Si O O Si O O Si O O O O O O O O O Si O Si Si O O O O Si Si O O Si O Hf O Hf O Hf Hf O O Hf Hf O O O O Hf O O O O O O O Hf O Hf O Hf O Hf O O Hf O O Hf O O O Hf O Hf O O O O O Hf O O O Hf O O O O Hf Hf O Hf Hf Hf O O O Hf O O O O O Hf O O Po Lu O O Po Po O O O O Lu Po O O O Po O O O Po O", "tags": "01110100010100111001001000001100110001001010111011101010000110101111011111221112112122221122211211111212211122222222111112111212122112122221122211111111111111111111111", "positions_angstrom": [[2.293, 9.936, 7.0], [7.962, 0.649, 9.779], [3.627, 7.211, 10.769], [2.669, 6.099, 10.051], [10.026, 10.475, 7.205], [9.203, 6.888, 11.74], [7.614, 9.796, 5.896], [3.198, 8.731, 6.406], [0.568, 2.601, 8.473], [4.336, 9.89, 12.72], [9.346, 1.275, 5.108], [4.119, 10.201, 11.142], [1.461, 1.271, 8.481], [9.196, 4.045, 5.24], [6.029, 4.43, 12.617], [6.53, 6.461, 9.554], [3.645, 6.888, 12.386], [6.15, 9.936, 8.052], [1.002, 10.329, 7.9], [7.329, 4.219, 11.647], [3.392, 6.002, 7.282], [3.493, 7.612, 7.558], [7.478, 7.758, 9.851], [0.441, 7.893, 5.605], [5.853, 1.203, 6.09], [0.282, 7.858, 7.247], [1.754, 5.787, 7.348], [6.083, 5.442, 6.547], [9.48, 9.22, 10.734], [5.554, 0.031, 10.469], [0.398, 6.431, 8.057], [9.341, 2.633, 6.029], [7.201, 5.267, 10.398], [3.477, 3.649, 10.738], [2.081, 8.043, 5.333], [0.166, 2.857, 6.931], [4.703, 9.292, 5.924], [2.857, 4.517, 9.551], [6.062, 10.117, 6.435], [10.09, 9.16, 5.024], [1.685, 2.589, 12.465], [6.029, 2.026, 8.551], [8.027, 9.228, 13.843], [9.2, 10.286, 5.8], [1.019, 9.38, 9.22], [1.468, 3.814, 9.096], [0.604, 9.206, 10.752], [9.614, 5.577, 7.462], [9.656, 1.874, 11.86], [3.153, 2.389, 11.75], [9.728, 2.528, 9.38], [6.267, 6.156, 7.99], [0.579, 4.704, 14.631], [4.55, 5.86, 6.081], [3.23, 1.019, 10.858], [10.116, 6.56, 5.094], [7.469, 5.895, 5.774], [5.995, 3.833, 6.551], [8.076, 2.392, 7.009], [6.424, 0.562, 9.229], [3.498, 8.808, 10.498], [9.087, 5.544, 5.885], [8.735, 1.902, 10.511], [3.85, 4.76, 8.252], [1.21, 10.287, 11.75], [1.098, 7.784, 11.416], [5.136, 6.791, 10.309], [0.186, 6.459, 11.176], [6.465, 2.39, 7.033], [7.429, 2.789, 10.921], [0.062, 6.385, 9.585], [8.358, 8.157, 11.146], [1.835, 6.865, 15.571], [10.025, 5.652, 18.291], [4.998, 0.444, 21.649], [8.49, 1.706, 23.228], [4.282, 2.288, 12.854], [1.552, 3.181, 19.438], [2.102, 4.698, 16.092], [6.736, 2.857, 23.657], [7.071, 10.281, 14.577], [4.969, 5.003, 18.876], [10.236, 4.292, 22.125], [6.202, 5.742, 17.189], [4.998, 5.694, 21.643], [10.243, 0.416, 23.602], [1.487, 0.45, 21.644], [4.992, 6.954, 23.225], [2.591, 1.753, 18.73], [8.69, 9.63, 17.596], [10.246, 8.107, 23.655], [8.494, 8.422, 21.842], [4.995, 8.421, 21.836], [6.616, 4.159, 19.915], [6.848, 9.49, 20.006], [4.991, 1.706, 23.228], [9.225, 10.104, 13.292], [5.146, 8.89, 19.199], [5.042, 1.319, 15.388], [8.4, 3.162, 19.477], [4.8, 0.194, 18.24], [1.488, 1.707, 23.226], [3.266, 9.202, 20.012], [1.487, 3.174, 21.835], [1.489, 6.957, 23.222], [3.245, 4.153, 19.925], [8.718, 3.814, 17.59], [1.939, 9.042, 15.95], [6.747, 0.416, 23.599], [4.99, 3.168, 21.833], [3.24, 5.664, 23.587], [10.243, 9.544, 22.128], [8.486, 5.7, 21.644], [3.239, 4.287, 22.122], [8.488, 3.173, 21.837], [1.482, 5.697, 21.642], [8.444, 8.046, 14.894], [10.148, 4.257, 19.926], [10.229, 9.391, 20.037], [5.109, 10.065, 14.508], [3.085, 3.164, 15.538], [3.24, 8.104, 23.653], [4.969, 3.079, 17.907], [8.042, 7.891, 17.033], [3.557, 5.3, 17.306], [6.741, 5.665, 23.601], [1.717, 0.489, 15.553], [6.74, 8.106, 23.658], [10.42, 3.56, 12.919], [6.746, 9.54, 22.13], [8.498, 0.449, 21.646], [1.433, 8.476, 19.544], [8.641, -0.034, 19.391], [6.739, 4.291, 22.127], [8.545, 6.862, 18.627], [10.238, 2.858, 23.655], [3.24, 0.415, 23.595], [8.492, 6.954, 23.229], [3.239, 2.856, 23.653], [4.6, 6.994, 18.952], [3.837, 9.461, 15.971], [1.492, 8.424, 21.831], [10.237, 5.666, 23.597], [3.243, 9.54, 22.128], [8.658, 4.405, 12.543], [5.604, 7.97, 14.644], [10.512, 6.766, 14.511], [5.052, 3.28, 14.456], [4.626, 5.517, 14.662], [7.145, 3.447, 15.063], [5.036, 1.79, 19.45], [4.754, 6.93, 16.481], [7.411, 8.581, 12.429], [9.745, 1.664, 19.28], [9.81, 2.386, 14.656], [1.068, 4.101, 17.684], [3.363, 1.336, 16.695], [8.35, 2.341, 16.036], [1.431, 9.228, 17.776], [0.767, 8.882, 14.309], [1.018, 6.68, 18.936], [5.498, 6.514, 13.116], [7.163, 1.56, 19.163], [9.766, 6.538, 16.409], [6.135, 8.443, 17.383], [0.529, 0.427, 13.546], [0.69, 5.191, 11.964]]}, "run_times": ["melt and quench of 2 cells with the learned potential PET-MAD, 64 runs (167 atoms): 2,198 to 5,566 s each on 4 vCPUs (AMD EPYC, Intel Xeon).", "r²SCAN relaxation, 126 runs (167 atoms): 464 to 2,508 s each on 16 vCPUs (AMD EPYC, Intel Xeon).", "HSE06 single point, 4 runs (167 atoms): 649 to 1,400 s each on 16 vCPUs (AMD EPYC, Intel Xeon)."]}